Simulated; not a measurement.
{"formula": "YMg14Bi", "space_group": "Amm2", "property": "electric field gradients and quadrupole couplings", "method": {"name": "r²SCAN", "program": "dft", "known_error": "In our tests on 74 crystals, 83 quadrupole couplings of various elements lay typically 10% from the measured ones, and within 25% four times in five, though small ones can be far off."}, "notes": ["The gradients are for atoms at rest. Vzz is the tensor's principal value of largest size. A coupling is the size of eQVzz/h, for the isotope's tabulated quadrupole moment Q (Stone, IAEA, INDC(NDS)-0833, 2021, and for Bi arXiv:2503.19488). A site's number counts its element's sites in the structure's order. The gradients are calculated with harder PAW data than usual, which can change the gradients at elements other than Bi by about a tenth.", "Spin–orbit coupling is left out, which can move the gradients at and beside Bi. In our tests it moved some heavy elements' by next to nothing, and Bi's in Bi₂Se₃ by over half."], "caution": "The crystal's structure or ground state is in some doubt; see the notes after the results.", "structure": {"cell": {"a": 10.533, "b": 6.338, "c": 11.341}, "sites": [["Y", "2a", 0, 0, 0], ["Mg", "2b", 0.5, 0, 0.0028], ["Mg", "2b", 0.5, 0, 0.5044], ["Mg", "4c", 0.2494, 0, 0.6677], ["Mg", "4c", 0.2559, 0, 0.1661], ["Mg", "4d", 0, 0.246, 0.2502], ["Mg", "4e", 0.5, 0.2486, 0.7513], ["Mg", "8f", 0.2617, 0.248, 0.914], ["Bi", "2a", 0, 0, 0.4954]], "relaxed_in": "r²SCAN", "starting_structure": "a calculated one from the Alexandria database"}, "values": {"sites": {"Y": {"Vzz_1e21_V_per_m2": -1.87, "asymmetry": 0.56}, "Mg1": {"Vzz_1e21_V_per_m2": 0.53, "asymmetry": 0.14, "isotope": "25Mg", "quadrupole_coupling_size_MHz": 2.54, "highest_NQR_line_MHz": 0.759}, "Mg2": {"Vzz_1e21_V_per_m2": 0.33, "asymmetry": 0.13, "isotope": "25Mg", "quadrupole_coupling_size_MHz": 1.58, "highest_NQR_line_MHz": 0.472}, "Mg3": {"Vzz_1e21_V_per_m2": 0.37, "asymmetry": 0.36, "isotope": "25Mg", "quadrupole_coupling_size_MHz": 1.79, "highest_NQR_line_MHz": 0.526}, "Mg4": {"Vzz_1e21_V_per_m2": -0.42, "asymmetry": 0.3, "isotope": "25Mg", "quadrupole_coupling_size_MHz": 2.03, "highest_NQR_line_MHz": 0.6}, "Mg5": {"Vzz_1e21_V_per_m2": -1.4, "asymmetry": 0.77, "isotope": "25Mg", "quadrupole_coupling_size_MHz": 6.75, "highest_NQR_line_MHz": 1.85}, "Mg6": {"Vzz_1e21_V_per_m2": 0.31, "asymmetry": 0.19, "isotope": "25Mg", "quadrupole_coupling_size_MHz": 1.5, "highest_NQR_line_MHz": 0.445}, "Mg7": {"Vzz_1e21_V_per_m2": -0.66, "asymmetry": 0.58, "isotope": "25Mg", "quadrupole_coupling_size_MHz": 3.17, "highest_NQR_line_MHz": 0.899}, "Bi": {"Vzz_1e21_V_per_m2": -49.4, "asymmetry": 0.59, "Vzz_axis": "along b (towards a neighbouring Y)", "isotope": "209Bi", "quadrupole_coupling_size_MHz": 504, "highest_NQR_line_MHz": 81.6}}}, "ground_state": {"method": "r²SCAN", "program": "dft", "energy_above_hull_meV_per_atom": 89, "magnetic_order": "none"}, "notes_on_the_results": {"notes": ["By Löwdin's projections, Bi's p orbital along the axis of Vzz holds 1.47 electrons, and the two across it 1.45 each on average. These counts move charge from anions to cations, so they compare only between sites with like neighbours, and to about 0.03 electron. In our tests an imbalance of under 0.2 electron followed the gradient poorly.", "At Y, Mg1, Mg2, Mg3, Mg4, Mg5, Mg6 and Mg7, a coarser mesh of k-points may change the gradient by up to a quarter, or by 0.04 × 10²¹ V/m² where it is small.", "The remaining notes are on the crystal's structure and ground state.", "Learned potentials relaxed some other structures of this formula and put them higher, and DFT didn't calculate them, so one may still be lower."]}, "run_times": {"this_property": ["r²SCAN single point with electric field gradients, 2 runs (16 atoms, 800 eV cutoff): 59 s (256 k-points) and 64 s (480 k-points) on 16 vCPUs.", "r²SCAN single point (16 atoms, 648 k-points): 65 s on 16 vCPUs (Intel Xeon).", "Together these used 50 vCPU-minutes."]}}